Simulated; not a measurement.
{"formula": "V2O5", "space_group": "Cc", "property": "large polarons", "method": {"name": "r²SCAN, by Fröhlich's model and Feynman's solution of it, from the band masses, the Born charges and the vibrations at Γ", "program": "dft", "known_error": "In our tests on six simple semiconductors and halides, the electrons' coupling lay within 20% of the value that follows from measurements in five (listed by Devreese, arXiv:cond-mat/0004497) and was half of it in CuCl (whose measured phonon we took from memory), and holes, edges of d or f bands and compounds of Pb, Bi or Po weren't tested."}, "notes": ["Masses are in electron masses, at the polar phonons' energy from each band edge, and α is the Fröhlich coupling. The model leaves out short-range forces, which can trap a carrier whatever its α.", "Here k is in the reciprocal vectors of the cell that is given.", "The remaining notes are on the crystal's structure and ground state.", "The gap in r²SCAN is typically 20 to 30% too narrow, by our tests."], "caution": "Some of these results are doubtful; see the notes after them.", "values": {"electron_frohlich_coupling": 2.61, "electron_polaron_binding_meV": 227, "electron_polaron_mass_m_e": 2.7, "hole_frohlich_coupling": 3.29, "hole_polaron_binding_meV": 292, "hole_polaron_mass_m_e": 5.4, "mean_longitudinal_polar_phonon_meV": 85}, "structure": {"cell": {"a": 7.603, "b": 7.31, "c": 7.568, "beta": 116.41}, "sites": [["V", "4a", 0, 0.1266, 0], ["V", "4a", 0.2024, 0.2708, 0.7061], ["O", "4a", 0.1191, 0.2632, 0.9038], ["O", "4a", 0.1623, -0.0197, 0.1732], ["O", "4a", 0.3306, 0.5039, 0.3222], ["O", "4a", 0.3906, 0.245, 0.6119], ["O", "4a", 0.5167, 0.1575, 0.0203]], "relaxed_in": "r²SCAN", "starting_structure": "a calculated one from the Open Quantum Materials Database"}, "ground_state": {"method": "r²SCAN", "program": "dft", "energy_above_hull_meV_per_atom": 15, "magnetic_order": "none"}, "notes_on_the_results": {"notes": ["ε∞ is 5.20 and ε₀ is 25.0, and 1/ε∞ − 1/ε₀, as a mean over directions, is 0.153. The longitudinal polar modes that screen most lie between 45 and 129 meV.", "Electrons, at Γ: the conductivity mass is 1.4, and α uses ⟨√m⟩² = 1.6. Summed over the polar modes, α is 2.61, and with a mean phonon of 84 meV the length √(ħ/2mω) is 5.3 Å. That is only a few atomic spacings, so the model's values are rough, and the carrier may well trap itself and hop. The polaron is bound by 227 meV, and its mass is 2.7. With the band's anisotropy, the coupling is taken to add to the polaron's mass as α = 2.92 would in a round band. By direction and band, the masses run from about 0.78 to 3.7 or more, so one mass stands for them only roughly.", "Holes, at the zone-boundary point k = (0.5, 0.5, −0.5): the conductivity mass is 2.5, and α uses ⟨√m⟩² = 2.7. Summed over the polar modes, α is 3.29, and with a mean phonon of 85 meV the length √(ħ/2mω) is 4.1 Å. The polaron is bound by 292 meV, and its mass is 5.4. So heavy a carrier, with so short a length, may really be a small polaron, which this model doesn't describe.", "The remaining notes are on the crystal's structure and ground state.", "The crystal lies 15 meV per atom above another structure of this formula, one from our own calculations in space group P4/n."]}, "run_times": {"this_property": ["r²SCAN DFPT Γ-point phonons, permittivity and Born charges with their ground state (14 atoms, 100 k-points, further k-points of its own for the field's response): 50 s on 16 vCPUs (AMD EPYC).", "r²SCAN single point with band energies, 2 runs (14 atoms, 63 k-points): 11 s (bands at 189 k-points) and 13 s (bands at 105 k-points) on 16 vCPUs (AMD EPYC).", "Together these used 20 vCPU-minutes."]}}